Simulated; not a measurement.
{"material": "amorphous SiO₂/largely crystalline HfO₂ with an oxide layer of 75% Ge and 25% Be", "family": "dipole layers between amorphous silica and largely crystalline hafnia", "design": {"dopant": "Ge", "codopant": "Be", "share": 25}, "added_cations_1e14_per_cm2": {"Be": 1.81, "Ge": 5.44}, "method": "Learned potentials made this structure. NEP89 quenched the two films, and PET-MAD relaxed them, and then, with every mass set to 25 u, melted the middle of the stack at 5000 K, held it at 3200 K for 4.5 ps, cooled it to 1400 K in 9 ps and then to 100 K, and relaxed it. r²SCAN at 500 eV (PAW, Γ point, dipole correction) then relaxed it for up to 12 steps, towards 0.12 eV/Å. Atoms tagged 0 stayed where the potentials put them, and those tagged 2 moved as one body. The undoped stacks' and crystalline oxides' values were calculated beforehand in the DFT code, with the same PAW files. A threshold shift is the vacuum step of a blank, which is the same stack with a layer of HfO₂, less this stack's.", "check_against_measurements": "This method missed its check: for six elements, differences between mean shifts were 0.32 V off, where 0.25 was allowed and predicting no change gives 0.44. That supports a large change's direction, and not its size. The other quantities are unchecked. No measured shift was compared for Be. No measured shift was compared for Ge.", "limits": "There is no silicon channel, gate metal or fixed charge, and the layer was put at the interface by hand. The potentials have no explicit long-range electrostatics. PET-MAD's energies favour large dipoles more than r²SCAN's do, so it probably exaggerates differences between layers. The slab's free faces can set its gap. The melt's height is fixed by an assumed volume for each oxide, which the added thickness mostly repeats.", "note": "This is one small glass. Its step scatters from glass to glass by 0.6 to 1.2 V, depending on the layer, so only the mean of many is a prediction. A state's shares are as the DFT code divides it among the atoms, and another division would give other shares.", "zero_of_the_shifts": "The blank only adds HfO₂ to HfO₂, which should shift nothing, yet its vacuum step lies 0.26 ± 0.05 V from that of the stack with no layer, for an unknown cause. So the zero of these shifts is unsure by about that much, and those from the blank were mostly more negative than the measured ones. This layer's mean shift is negative from the blank and positive from the stack with no layer, so the calculation doesn't show which way it moves a threshold.", "threshold_shift_of_all_cells_V": {"mean": -0.013, "standard_error": 0.083, "cells": 125, "mean_from_the_stack_with_no_layer": 0.26}, "r2SCAN": {"vacuum_step_hafnia_less_silica_eV": -0.995, "slab_gap_eV": 3.646, "highest_filled_state_shares": {"O": 0.96, "Si": 0.0, "Hf": 0.04, "Ge": 0.0, "Be": 0.0}, "lowest_empty_state_shares": {"O": 0.57, "Si": 0.01, "Hf": 0.18, "Ge": 0.24, "Be": 0.01}, "threshold_shift_V": -0.505, "largest_force_left_eV_per_angstrom": 0.102, "dopants": {"Be": {"effective_coordination_number": 3.34, "oxygen_bond_angstrom": 1.598, "share_of_its_oxygens_on_Si": 0.29, "share_of_its_oxygens_on_Hf": 0.71}, "Ge": {"effective_coordination_number": 4.09, "oxygen_bond_angstrom": 1.762, "share_of_its_oxygens_on_Si": 0.38, "share_of_its_oxygens_on_Hf": 0.52}}, "Si_O_Si_bridges": 42, "oxygens_on_one_Si": 12, "O_O_bonds": 0}, "structure_from_the_learned_potentials": {"cell_angstrom": [10.5, 10.5, 29.0], "elements": "O Si O O O O Si O O O Si O O O Si O O Si O Si O Si O O O Si O Si Si O Si Si O O O O Si O O O O O Si O O O O O Si Si Si Si O O O O O O O O Si O O Si Si Si O O Si O Si O O Hf O Hf Hf Hf Hf O Hf O Hf Hf O O Hf O Hf O Hf O Hf O O Hf O O O Hf O Hf O O O O O O O O O O Hf O O O O O O O O O O O Hf Hf Hf O Hf O O Hf O O O O Hf O Hf O Hf O O O O Ge Ge O O O O O O Ge O O Ge O O Ge Ge Be O O Be O", "tags": "0101000010011010010001010111010000100011110111101101010110111110100100111122112212211212121122221111122122211221212221111222122111121211122221211111111111111111111111", "positions_angstrom": [[2.121, 7.28, 5.274], [6.419, 8.343, 9.957], [10.264, 1.556, 8.008], [4.307, 3.05, 15.798], [2.691, 8.242, 7.763], [8.355, 8.876, 6.828], [4.831, 10.38, 6.157], [0.05, 10.174, 6.048], [8.701, 3.489, 11.876], [6.27, 8.581, 8.396], [0.687, 0.964, 6.785], [3.61, 9.731, 12.372], [1.461, 2.706, 9.978], [10.127, 7.461, 5.645], [1.291, 6.648, 11.329], [0.096, 8.623, 8.06], [5.405, 4.219, 6.423], [6.162, 5.43, 10.005], [1.073, 3.748, 7.613], [0.381, 2.865, 8.768], [3.674, 9.359, 5.579], [8.328, 3.21, 10.333], [3.021, 3.514, 5.75], [9.076, 9.337, 12.735], [0.8, 4.905, 5.29], [9.698, 2.91, 13.004], [0.145, 10.429, 15.664], [0.925, 9.7, 14.543], [0.868, 6.426, 5.857], [7.165, 4.191, 9.859], [1.425, 3.586, 6.038], [3.498, 0.993, 8.38], [4.831, 1.484, 5.683], [4.603, 10.494, 7.75], [7.925, 1.633, 10.255], [6.742, 6.724, 6.666], [9.913, 8.779, 6.598], [4.023, 2.496, 7.982], [3.076, 0.448, 9.848], [0.726, 2.92, 12.498], [7.374, 9.519, 10.544], [0.319, 8.198, 14.294], [6.857, 8.356, 6.91], [5.163, 5.148, 11.207], [4.359, 5.308, 13.634], [8.596, 6.807, 13.597], [6.94, 6.845, 10.278], [1.055, 6.288, 7.476], [4.586, 4.252, 12.406], [9.699, 7.898, 13.103], [1.317, 7.613, 8.366], [8.417, 0.123, 13.475], [0.813, 2.128, 5.635], [7.094, 0.589, 12.634], [2.126, 0.716, 7.527], [3.498, 1.518, 13.683], [1.192, 10.484, 13.122], [6.137, 9.443, 5.914], [9.578, 3.569, 9.399], [1.615, 7.361, 9.923], [2.798, 0.16, 13.384], [1.799, 4.885, 14.495], [5.608, 3.15, 12.967], [5.452, 5.758, 7.037], [7.007, 0.537, 10.994], [3.242, 7.932, 6.245], [4.287, 6.706, 6.43], [4.9, 8.52, 10.509], [4.372, 2.923, 6.439], [5.309, 5.519, 8.643], [1.666, 3.566, 11.351], [7.956, 10.093, 14.898], [4.239, 9.954, 19.936], [7.726, 1.89, 17.394], [2.567, 3.487, 21.705], [4.318, 4.902, 22.191], [4.024, 7.268, 17.063], [9.533, 0.752, 19.711], [4.317, 10.149, 22.205], [6.072, 6.014, 21.911], [6.098, 9.308, 19.522], [9.566, 3.484, 21.709], [0.817, 4.899, 22.191], [2.394, 9.389, 19.073], [2.889, 7.348, 18.945], [2.567, 0.762, 21.909], [7.177, 6.328, 17.428], [4.316, 8.775, 23.677], [10.152, 7.275, 17.234], [7.813, 3.526, 23.664], [6.694, 9.321, 16.117], [0.268, 2.442, 19.227], [9.568, 2.233, 23.293], [2.566, 8.736, 21.721], [4.314, 3.53, 23.662], [0.818, 10.147, 22.205], [0.775, 10.225, 20.074], [7.901, 10.055, 20.109], [3.195, 3.617, 11.831], [9.452, 4.131, 19.319], [5.612, 2.359, 18.211], [7.819, 4.899, 22.195], [0.817, 6.334, 23.722], [9.353, 0.579, 17.751], [4.318, 1.09, 23.722], [6.064, 3.489, 21.707], [6.065, 8.737, 21.722], [0.783, 4.964, 19.99], [7.712, 4.838, 20.089], [0.818, 1.089, 23.723], [0.82, 3.528, 23.662], [5.46, 0.839, 10.683], [2.568, 7.48, 23.301], [2.94, 3.239, 18.432], [7.823, 6.333, 23.725], [9.567, 0.756, 21.914], [6.069, 0.762, 21.911], [10.12, 5.883, 15.682], [8.83, 3.543, 17.522], [5.96, 7.561, 18.647], [1.223, 5.755, 17.484], [9.569, 6.012, 21.907], [9.565, 8.733, 21.72], [4.317, 6.335, 23.721], [6.186, 3.631, 19.702], [7.816, 10.147, 22.207], [6.068, 2.237, 23.292], [5.1, 10.394, 15.346], [2.611, 5.333, 19.252], [8.015, 2.286, 19.58], [8.341, 7.975, 16.728], [2.568, 2.238, 23.291], [4.416, 4.728, 20.055], [2.566, 6.014, 21.906], [3.604, 9.244, 17.3], [10.388, 7.279, 11.805], [5.32, 1.942, 14.526], [7.818, 1.088, 23.727], [9.569, 7.48, 23.301], [0.818, 8.775, 23.677], [6.069, 7.482, 23.302], [9.047, 6.114, 18.381], [7.813, 8.774, 23.678], [6.642, 10.32, 17.806], [6.046, 4.714, 17.903], [1.017, 4.756, 16.03], [1.516, 2.313, 17.969], [1.136, 5.07, 11.068], [2.602, 9.796, 14.854], [6.996, 2.047, 15.615], [0.69, 8.845, 17.806], [5.787, 7.495, 16.144], [1.739, 0.612, 17.752], [4.562, 3.662, 17.369], [3.053, 7.205, 15.356], [9.367, 1.412, 13.475], [4.234, 10.09, 10.811], [7.365, 5.353, 15.679], [3.713, 5.288, 17.398], [8.713, 5.426, 14.663], [2.906, 6.162, 13.986], [0.277, 10.37, 17.169], [2.39, 6.926, 12.495], [0.969, 3.072, 16.462], [3.741, 9.937, 15.923], [9.453, 3.915, 14.248]]}, "structure_after_r2SCAN": {"cell_angstrom": [10.5, 10.5, 29.0], "elements": "O Si O O O O Si O O O Si O O O Si O O Si O Si O Si O O O Si O Si Si O Si Si O O O O Si O O O O O Si O O O O O Si Si Si Si O O O O O O O O Si O O Si Si Si O O Si O Si O O Hf O Hf Hf Hf Hf O Hf O Hf Hf O O Hf O Hf O Hf O Hf O O Hf O O O Hf O Hf O O O O O O O O O O Hf O O O O O O O O O O O Hf Hf Hf O Hf O O Hf O O O O Hf O Hf O Hf O O O O Ge Ge O O O O O O Ge O O Ge O O Ge Ge Be O O Be O", "tags": "0101000010011010010001010111010000100011110111101101010110111110100100111122112212211212121122221111122122211221212221111222122111121211122221211111111111111111111111", "positions_angstrom": [[2.121, 7.28, 5.274], [6.347, 8.399, 9.976], [10.264, 1.556, 8.008], [4.195, 3.349, 16.086], [2.691, 8.242, 7.763], [8.355, 8.876, 6.828], [4.831, 10.38, 6.157], [0.05, 10.174, 6.048], [8.64, 3.498, 11.886], [6.27, 8.581, 8.396], [0.687, 0.964, 6.785], [3.527, 10.003, 12.475], [1.404, 2.771, 10.042], [10.127, 7.461, 5.645], [1.213, 6.736, 11.38], [0.096, 8.623, 8.06], [5.405, 4.219, 6.423], [6.105, 5.447, 10.045], [1.073, 3.748, 7.613], [0.381, 2.865, 8.768], [3.674, 9.359, 5.579], [8.32, 3.247, 10.326], [3.021, 3.514, 5.75], [9.125, 9.527, 12.869], [0.8, 4.905, 5.29], [9.592, 3.067, 13.112], [0.037, 10.338, 15.921], [0.874, 9.808, 14.718], [0.868, 6.426, 5.857], [7.174, 4.265, 9.882], [1.425, 3.586, 6.038], [3.498, 0.993, 8.38], [4.831, 1.484, 5.683], [4.603, 10.494, 7.75], [7.91, 1.675, 10.189], [6.742, 6.724, 6.666], [9.913, 8.779, 6.598], [4.023, 2.496, 7.982], [3.069, 0.505, 9.858], [0.621, 3.037, 12.59], [7.34, 9.557, 10.541], [0.37, 8.304, 14.322], [6.857, 8.356, 6.91], [5.121, 5.097, 11.248], [4.233, 5.446, 13.666], [8.571, 7.023, 13.731], [6.808, 6.892, 10.345], [1.055, 6.288, 7.476], [4.483, 4.322, 12.506], [9.698, 8.054, 13.181], [1.317, 7.613, 8.366], [8.356, 0.278, 13.568], [0.813, 2.128, 5.635], [7.137, 0.69, 12.588], [2.126, 0.716, 7.527], [3.384, 1.71, 13.966], [1.105, 10.705, 13.354], [6.137, 9.443, 5.914], [9.567, 3.588, 9.377], [1.564, 7.389, 9.943], [2.718, 0.359, 13.564], [1.705, 5.08, 14.723], [5.475, 3.258, 13.192], [5.452, 5.758, 7.037], [7.014, 0.592, 10.975], [3.242, 7.932, 6.245], [4.287, 6.706, 6.43], [4.845, 8.651, 10.564], [4.372, 2.923, 6.439], [5.309, 5.519, 8.643], [1.568, 3.646, 11.422], [7.755, 10.227, 14.933], [4.102, 10.254, 20.181], [7.57, 2.17, 17.692], [2.411, 3.865, 21.986], [4.162, 5.279, 22.472], [3.868, 7.525, 17.257], [9.395, 1.036, 19.976], [4.161, 10.526, 22.486], [5.916, 6.391, 22.192], [5.966, 9.598, 19.778], [9.41, 3.861, 21.99], [0.661, 5.276, 22.472], [2.253, 9.653, 19.361], [2.767, 7.629, 19.222], [2.411, 1.139, 22.19], [7.068, 6.585, 17.65], [4.16, 9.152, 23.957], [10.029, 7.542, 17.483], [7.657, 3.904, 23.945], [6.617, 9.587, 16.348], [0.125, 2.747, 19.492], [9.412, 2.61, 23.574], [2.411, 9.113, 22.002], [4.158, 3.907, 23.943], [0.662, 10.524, 22.486], [0.66, 10.573, 20.358], [7.737, 10.399, 20.386], [3.095, 3.676, 11.929], [9.303, 4.432, 19.6], [5.472, 2.664, 18.518], [7.663, 5.277, 22.476], [0.661, 6.711, 24.003], [9.238, 0.868, 17.998], [4.162, 1.468, 24.002], [5.908, 3.866, 21.988], [5.909, 9.114, 22.002], [0.623, 5.306, 20.256], [7.565, 5.182, 20.364], [0.662, 1.467, 24.004], [0.664, 3.905, 23.943], [5.459, 0.923, 10.703], [2.412, 7.858, 23.581], [2.787, 3.508, 18.701], [7.667, 6.71, 24.006], [9.411, 1.134, 22.194], [5.914, 1.139, 22.192], [10.001, 6.104, 15.902], [8.634, 3.849, 17.808], [5.897, 7.857, 18.904], [1.116, 6.057, 17.708], [9.413, 6.389, 22.188], [9.41, 9.11, 22.001], [4.161, 6.712, 24.001], [6.053, 3.972, 19.991], [7.66, 10.524, 22.488], [5.912, 2.615, 23.573], [4.969, 10.651, 15.633], [2.465, 5.636, 19.532], [7.897, 2.6, 19.878], [8.231, 8.243, 16.943], [2.412, 2.615, 23.572], [4.274, 5.052, 20.329], [2.41, 6.391, 22.187], [3.393, 9.478, 17.511], [10.32, 7.406, 11.853], [5.163, 2.188, 14.847], [7.662, 1.465, 24.007], [9.413, 7.857, 23.581], [0.662, 9.152, 23.957], [5.913, 7.86, 23.583], [8.923, 6.398, 18.619], [7.657, 9.151, 23.959], [6.534, 10.588, 18.048], [5.902, 5.01, 18.143], [0.923, 5.032, 16.267], [1.357, 2.583, 18.228], [1.048, 5.154, 11.139], [2.547, 9.936, 15.009], [6.875, 2.194, 15.898], [0.523, 9.086, 18.185], [5.658, 7.785, 16.414], [1.57, 0.882, 17.97], [4.4, 3.946, 17.676], [3.032, 7.346, 15.475], [9.248, 1.612, 13.719], [4.204, 10.227, 10.907], [7.285, 5.656, 15.861], [3.566, 5.568, 17.683], [8.631, 5.665, 14.828], [2.808, 6.309, 14.098], [0.154, 10.575, 17.434], [2.288, 7.019, 12.572], [0.806, 3.36, 16.73], [3.605, 10.17, 16.147], [9.324, 4.178, 14.268]]}, "run_times": ["melt and quench of 2 cells with the learned potential PET-MAD, 64 runs (166 atoms): 2,776 to 7,722 s each on 4 vCPUs (AMD EPYC, Intel Xeon).", "r²SCAN relaxation, 128 runs (166 atoms): 108 to 814 s each on 16 vCPUs (AMD EPYC, Intel Xeon).", "HSE06 single point, 4 runs (166 atoms): 473 to 689 s each on 16 vCPUs (AMD EPYC)."]}